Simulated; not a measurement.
{"material": "amorphous SiO₂/largely crystalline HfO₂ with an oxide layer of 50% Mg and 50% Nb, at 10.9×10¹⁴ cations/cm²", "family": "thinner and thicker dipole layers between amorphous silica and largely crystalline hafnia", "design": {"dopant": "Mg", "codopant": "Nb", "share": 50, "cations": 12}, "added_cations_1e14_per_cm2": {"Mg": 5.44, "Nb": 5.44}, "method": "Learned potentials made this structure. NEP89 quenched the two films, and PET-MAD relaxed them, and then, with every mass set to 25 u, melted the middle of the stack at 5000 K, held it at 3200 K for 4.5 ps, cooled it to 1400 K in 9 ps and then to 100 K, and relaxed it. r²SCAN at 500 eV (PAW, Γ point, dipole correction) then relaxed it for up to 12 steps, towards 0.12 eV/Å. Atoms tagged 0 stayed where the potentials put them, and those tagged 2 moved as one body. The undoped stacks' and crystalline oxides' values were calculated beforehand in the DFT code, with the same PAW files. A threshold shift is the vacuum step of a blank, which is the same stack with a layer of HfO₂, less this stack's. The blank's layer has as many cations as this one. What HSE06 adds to the blank is taken from a blank with eight. No cell was tested for whether bonds still join the silica to the hafnia.", "check_against_measurements": "At this dose the method failed its check. With La, Al and Y, mean shifts from the blank were 0.37 V off, where predicting no shift gives 0.29, though the three came out in the measured order. From the stack with no layer, which wasn't the check's zero, they were 0.20 V off. The measured values were interpolated or scaled from other doses, and the other elements and quantities are unchecked at this one. Measured with Mg alone, in other stacks: −0.2 V (Ritzenthaler et al., ICICDT 2015) and −0.5 V (Sato et al., VLSI Symposium 2008), both at unknown doses. No measured shift was compared for Nb.", "limits": "There is no silicon channel, gate metal or fixed charge, and the layer was put at the interface by hand. The potentials have no explicit long-range electrostatics. PET-MAD's energies favour large dipoles more than r²SCAN's do, so it probably exaggerates differences between layers. The slab's free faces can set its gap. The melt's height is fixed by an assumed volume for each oxide, which the added thickness mostly repeats.", "note": "This is one small glass. Its step scatters from glass to glass by 0.6 to 1.2 V, depending on the layer, so only the mean of many is a prediction. A state's shares are as the DFT code divides it among the atoms, and another division would give other shares.", "zero_of_the_shifts": "The blank only adds HfO₂ to HfO₂, which should shift nothing, yet its vacuum step lies 0.41 ± 0.05 V from that of the stack with no layer, for an unknown cause. So the zero of these shifts is unsure by about that much, and those from the blank were mostly more negative than the measured ones. This layer's mean shift is negative from the blank and positive from the stack with no layer, so the calculation doesn't show which way it moves a threshold.", "threshold_shift_of_all_cells_V": {"mean": -0.16, "standard_error": 0.075, "cells": 128, "mean_from_the_stack_with_no_layer": 0.25}, "r2SCAN": {"vacuum_step_hafnia_less_silica_eV": -1.005, "slab_gap_eV": 2.976, "highest_filled_state_shares": {"O": 0.94, "Si": 0.05, "Hf": 0.0, "Nb": 0.0, "Mg": 0.01}, "lowest_empty_state_shares": {"O": 0.32, "Si": 0.01, "Hf": 0.02, "Nb": 0.63, "Mg": 0.01}, "threshold_shift_V": -0.971, "largest_force_left_eV_per_angstrom": 0.084, "dopants": {"Mg": {"effective_coordination_number": 4.3, "oxygen_bond_angstrom": 2.039, "share_of_its_oxygens_on_Si": 0.42, "share_of_its_oxygens_on_Hf": 0.58}, "Nb": {"effective_coordination_number": 4.68, "oxygen_bond_angstrom": 1.917, "share_of_its_oxygens_on_Si": 0.21, "share_of_its_oxygens_on_Hf": 0.79}}, "Si_O_Si_bridges": 40, "oxygens_on_one_Si": 16, "O_O_bonds": 0}, "structure_from_the_learned_potentials": {"cell_angstrom": [10.5, 10.5, 30.0], "elements": "O O Si O Si O O O O O Si Si O O O O O O O Si O O Si O O O O O Si O O O O Si O Si O Si O O Si O O O Si O O O Si O Si Si Si Si Si O O O O O O O O O Si Si Si Si O Si O Si Hf O O O Hf Hf O O O O O O Hf Hf O O O O O O O O O O O O O O O Hf Hf O O Hf Hf O O Hf Hf O O O Hf O O Hf Hf Hf O Hf O O O O O Hf O O Hf Hf O Hf O O O O Hf Hf O O Hf Hf O O Nb O Mg O O Nb O O Mg O Nb O Nb Mg O O Nb O O O O O O O O Nb O Mg O Mg Mg", "tags": "000100110111100000111011001101010000010101100100101111111100111110000000112212212121222121111221222222112111122221221122112121122211211112121112111111111111111111111111111111111", "positions_angstrom": [[3.497, 2.172, 6.189], [4.709, 10.22, 8.516], [0.591, 2.062, 8.551], [7.494, 2.516, 9.514], [2.102, 1.363, 6.199], [1.678, 7.81, 5.092], [0.689, 2.236, 10.158], [3.163, 9.567, 13.026], [9.574, 1.588, 8.208], [8.641, 0.385, 10.392], [6.143, 5.534, 9.805], [8.871, 5.639, 14.651], [5.341, 2.524, 11.031], [1.025, 2.388, 5.534], [9.637, 4.157, 6.282], [4.038, 8.484, 5.744], [7.383, 0.137, 8.158], [5.687, 0.768, 6.349], [9.483, 6.556, 10.529], [7.833, 3.076, 13.707], [8.011, 5.762, 16.04], [10.448, 8.305, 8.824], [4.219, 2.162, 9.932], [7.933, 4.69, 13.648], [1.365, 6.654, 7.472], [8.922, 6.267, 7.903], [8.136, 8.565, 9.443], [2.193, 7.308, 9.75], [2.509, 8.99, 5.85], [8.105, 8.866, 12.13], [2.26, 10.498, 5.324], [3.012, 3.206, 10.056], [4.19, 7.248, 8.12], [8.236, 1.189, 9.026], [9.948, 6.637, 5.557], [6.011, 10.142, 7.491], [7.526, 5.428, 5.862], [3.866, 7.13, 9.686], [5.747, 3.474, 6.264], [6.069, 0.015, 14.407], [4.978, 2.168, 6.804], [4.479, 5.682, 10.061], [10.345, 5.077, 14.633], [4.911, 2.234, 8.447], [9.001, 5.64, 6.411], [6.225, 10.064, 10.719], [5.216, 6.1, 6.224], [1.629, 1.094, 7.748], [3.44, 6.271, 15.804], [0.963, 3.523, 7.911], [4.736, 9.934, 10.125], [9.153, 7.343, 9.146], [6.033, 1.304, 15.435], [1.718, 3.158, 11.06], [7.781, 9.539, 10.695], [6.67, 6.918, 10.301], [6.855, 4.574, 10.923], [2.05, 2.474, 12.474], [6.573, 4.87, 8.317], [2.074, 9.091, 7.402], [7.664, 2.473, 12.228], [3.758, 0.679, 10.512], [6.616, 2.614, 14.67], [0.693, 8.189, 15.712], [6.871, 2.967, 10.926], [6.244, 4.941, 6.71], [4.938, 7.596, 6.752], [1.471, 7.997, 8.397], [6.199, 8.6, 7.024], [1.042, 6.544, 5.873], [1.518, 5.007, 5.589], [0.704, 3.779, 6.309], [8.315, 9.308, 19.838], [2.656, 10.074, 15.322], [6.394, 6.452, 23.093], [9.894, 3.929, 22.904], [1.032, 7.712, 17.761], [8.143, 5.336, 23.386], [8.139, 9.216, 24.839], [8.043, 0.168, 21.321], [6.394, 3.927, 22.902], [6.143, 5.647, 18.939], [2.893, 6.451, 23.095], [5.013, 2.7, 20.111], [4.643, 5.337, 23.385], [1.142, 0.089, 23.371], [8.146, 6.777, 24.906], [9.961, 7.994, 19.394], [9.892, 1.208, 23.085], [1.636, 9.722, 17.786], [6.044, 8.049, 13.6], [6.924, 0.281, 19.145], [4.223, 9.991, 18.702], [4.641, 9.217, 24.843], [4.643, 6.776, 24.908], [6.896, 8.101, 18.789], [6.39, 9.18, 22.89], [4.641, 3.963, 24.854], [9.893, 6.454, 23.084], [4.641, 1.521, 24.9], [9.894, 9.183, 22.888], [6.394, 7.926, 24.476], [4.539, 9.063, 14.351], [4.58, 7.844, 20.823], [2.893, 9.177, 22.889], [6.342, 6.782, 20.72], [8.376, 1.704, 18.198], [9.941, 5.011, 19.682], [4.435, 1.54, 15.865], [1.142, 5.337, 23.384], [9.894, 7.924, 24.47], [1.144, 3.963, 24.856], [1.142, 1.52, 24.902], [8.04, 7.834, 21.181], [2.893, 7.926, 24.476], [2.892, 1.204, 23.084], [8.081, 5.38, 21.276], [0.881, 0.918, 18.872], [9.893, 2.67, 24.483], [6.393, 2.67, 24.482], [9.526, 0.088, 18.879], [9.739, 6.622, 20.854], [8.142, 3.963, 24.858], [2.549, 1.593, 17.757], [2.891, 3.927, 22.9], [7.747, 2.61, 19.908], [10.297, 2.56, 19.217], [4.641, 0.088, 23.37], [1.138, 6.776, 24.906], [6.392, 1.204, 23.087], [6.404, 1.352, 20.81], [2.972, 6.405, 20.789], [8.142, 1.521, 24.904], [3.364, 9.534, 20.423], [1.696, 0.219, 20.533], [4.466, 3.776, 17.49], [4.767, 0.194, 21.272], [1.142, 9.216, 24.842], [6.708, 6.716, 17.1], [8.143, 0.09, 23.37], [8.803, 10.293, 14.66], [1.54, 2.186, 14.963], [2.917, 3.092, 16.301], [2.893, 2.67, 24.48], [8.711, 3.494, 17.291], [10.306, 6.17, 17.424], [4.718, 4.266, 19.236], [6.933, 1.019, 16.763], [2.387, 0.882, 13.435], [9.275, 2.492, 14.224], [5.027, 6.349, 16.196], [7.693, 8.793, 14.224], [4.821, 5.39, 21.212], [7.301, 8.394, 16.056], [1.213, 4.025, 13.695], [0.965, 7.519, 12.772], [10.233, 4.382, 17.898], [4.774, 9.306, 16.398], [10.241, 1.073, 14.967], [9.186, 3.576, 20.826], [0.685, 10.367, 13.739], [4.245, 8.452, 10.516], [1.509, 8.596, 14.092], [1.192, 4.599, 11.595], [2.243, 7.87, 19.642], [2.6, 6.721, 17.105], [10.139, 1.188, 16.786], [2.994, 4.813, 15.177], [8.658, 7.114, 13.895], [1.372, 3.842, 17.274], [2.996, 4.948, 19.459], [3.284, 10.43, 17.024], [1.109, 5.99, 21.377], [6.124, 9.745, 17.725], [3.211, 7.439, 14.646], [7.941, 6.795, 11.795], [0.806, 6.426, 11.171]]}, "structure_after_r2SCAN": {"cell_angstrom": [10.5, 10.5, 30.0], "elements": "O O Si O Si O O O O O Si Si O O O O O O O Si O O Si O O O O O Si O O O O Si O Si O Si O O Si O O O Si O O O Si O Si Si Si Si Si O O O O O O O O O Si Si Si Si O Si O Si Hf O O O Hf Hf O O O O O O Hf Hf O O O O O O O O O O O O O O O Hf Hf O O Hf Hf O O Hf Hf O O O Hf O O Hf Hf Hf O Hf O O O O O Hf O O Hf Hf O Hf O O O O Hf Hf O O Hf Hf O O Nb O Mg O O Nb O O Mg O Nb O Nb Mg O O Nb O O O O O O O O Nb O Mg O Mg Mg", "tags": "000100110111100000111011001101010000010101100100101111111100111110000000112212212121222121111221222222112111122221221122112121122211211112121112111111111111111111111111111111111", "positions_angstrom": [[3.497, 2.172, 6.189], [4.709, 10.22, 8.516], [0.591, 2.062, 8.551], [7.484, 2.524, 9.466], [2.102, 1.363, 6.199], [1.678, 7.81, 5.092], [0.704, 2.192, 10.156], [3.672, 9.361, 12.92], [9.574, 1.588, 8.208], [8.663, 0.37, 10.366], [6.134, 5.521, 9.794], [9.301, 5.369, 14.486], [5.38, 2.505, 11.033], [1.025, 2.388, 5.534], [9.637, 4.157, 6.282], [4.038, 8.484, 5.744], [7.383, 0.137, 8.158], [5.687, 0.768, 6.349], [9.451, 6.518, 10.516], [8.202, 2.785, 13.586], [8.51, 5.434, 15.913], [10.448, 8.305, 8.824], [4.267, 2.128, 9.929], [8.326, 4.389, 13.575], [1.365, 6.654, 7.472], [8.922, 6.267, 7.903], [8.126, 8.546, 9.389], [2.193, 7.286, 9.728], [2.509, 8.99, 5.85], [8.293, 8.809, 12.05], [2.26, 10.498, 5.324], [3.041, 3.14, 9.957], [4.19, 7.248, 8.12], [8.236, 1.189, 9.026], [9.948, 6.637, 5.557], [6.011, 10.142, 7.491], [7.526, 5.428, 5.862], [3.856, 7.088, 9.671], [5.747, 3.474, 6.264], [6.601, -0.394, 14.225], [4.978, 2.168, 6.804], [4.468, 5.637, 10.048], [10.77, 4.799, 14.499], [4.911, 2.234, 8.447], [9.001, 5.64, 6.411], [6.268, 9.998, 10.729], [5.216, 6.1, 6.224], [1.629, 1.094, 7.748], [3.891, 5.865, 15.51], [0.963, 3.523, 7.911], [4.783, 9.88, 10.124], [9.155, 7.327, 9.144], [6.503, 0.894, 15.264], [1.781, 3.104, 10.988], [7.844, 9.501, 10.665], [6.637, 6.92, 10.259], [6.859, 4.573, 10.932], [2.214, 2.394, 12.362], [6.573, 4.87, 8.317], [2.074, 9.091, 7.402], [7.801, 2.368, 12.086], [3.814, 0.639, 10.585], [7.013, 2.259, 14.555], [1.093, 7.837, 15.546], [6.914, 2.964, 10.904], [6.244, 4.941, 6.71], [4.938, 7.596, 6.752], [1.471, 7.997, 8.397], [6.199, 8.6, 7.024], [1.042, 6.544, 5.873], [1.518, 5.007, 5.589], [0.704, 3.779, 6.309], [8.868, 8.765, 19.565], [3.054, 9.527, 15.265], [6.964, 5.813, 22.809], [10.464, 3.29, 22.619], [1.528, 7.281, 17.552], [8.714, 4.698, 23.101], [8.709, 8.577, 24.555], [8.607, -0.406, 21.047], [6.964, 3.289, 22.617], [6.678, 5.121, 18.666], [3.463, 5.812, 22.81], [5.56, 2.095, 19.758], [5.213, 4.699, 23.101], [1.712, -0.55, 23.087], [8.716, 6.138, 24.621], [10.534, 7.497, 19.177], [10.462, 0.57, 22.801], [2.164, 9.273, 17.694], [6.502, 7.584, 13.39], [7.481, -0.252, 18.889], [4.748, 9.473, 18.479], [5.211, 8.578, 24.559], [5.213, 6.137, 24.624], [7.384, 7.586, 18.576], [6.96, 8.541, 22.605], [5.211, 3.324, 24.57], [10.463, 5.816, 22.799], [5.211, 0.882, 24.616], [10.464, 8.544, 22.603], [6.964, 7.288, 24.191], [5.023, 8.626, 14.132], [5.113, 7.261, 20.566], [3.463, 8.539, 22.605], [6.892, 6.238, 20.472], [8.92, 1.212, 17.963], [10.464, 4.526, 19.392], [4.898, 1.05, 15.668], [1.712, 4.698, 23.1], [10.464, 7.286, 24.186], [1.714, 3.324, 24.572], [1.712, 0.882, 24.618], [8.598, 7.275, 20.9], [3.463, 7.287, 24.192], [3.462, 0.565, 22.799], [8.652, 4.815, 21.009], [1.424, 0.424, 18.742], [10.463, 2.031, 24.199], [6.963, 2.031, 24.197], [10.076, -0.414, 18.615], [10.301, 6.086, 20.614], [8.712, 3.324, 24.573], [3.024, 1.174, 17.572], [3.461, 3.288, 22.616], [8.287, 2.069, 19.692], [10.815, 2.08, 18.949], [5.211, -0.551, 23.085], [1.708, 6.137, 24.621], [6.962, 0.565, 22.803], [6.951, 0.785, 20.556], [3.521, 5.807, 20.517], [8.712, 0.882, 24.619], [3.884, 8.952, 20.182], [2.205, -0.346, 20.397], [5.015, 3.319, 17.177], [5.324, -0.402, 20.997], [1.712, 8.577, 24.558], [7.11, 6.291, 16.888], [8.713, -0.548, 23.086], [9.386, 9.874, 14.522], [2.078, 1.709, 14.775], [3.406, 2.656, 16.096], [3.463, 2.031, 24.195], [9.178, 3.025, 17.048], [10.802, 5.744, 17.18], [5.288, 3.707, 18.959], [7.415, 0.586, 16.562], [2.79, 0.617, 12.827], [9.64, 2.105, 13.97], [5.477, 5.916, 15.882], [8.167, 8.552, 14.128], [5.391, 4.788, 20.92], [7.714, 8.047, 15.929], [1.754, 4.048, 13.554], [1.338, 7.283, 12.632], [10.702, 3.955, 17.6], [5.26, 8.866, 16.158], [10.805, 0.827, 14.723], [9.767, 3.039, 20.528], [1.176, 10.075, 13.471], [4.252, 8.415, 10.479], [1.927, 8.312, 13.966], [1.332, 4.548, 11.516], [2.782, 7.293, 19.407], [3.074, 6.299, 16.828], [10.64, 0.789, 16.523], [3.41, 4.406, 14.889], [9.068, 6.843, 13.744], [1.866, 3.437, 17.006], [3.558, 4.366, 19.176], [3.802, 9.998, 16.844], [1.669, 5.376, 21.097], [6.658, 9.256, 17.457], [3.636, 7.04, 14.363], [7.821, 6.725, 11.815], [0.79, 6.32, 11.079]]}, "run_times": ["melt and quench of 2 cells with the learned potential PET-MAD, 64 runs (177 atoms): 2,523 to 6,088 s each on 4 vCPUs (AMD EPYC, Intel Xeon).", "r²SCAN relaxation, 128 runs (177 atoms): 108 to 919 s each on 16 vCPUs (AMD EPYC, Intel Xeon).", "HSE06 single point, 4 runs (177 atoms): 481 to 632 s each on 16 vCPUs (AMD EPYC)."]}